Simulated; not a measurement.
{"property": "adsorption energy", "adsorbate": "TiCl4", "adsorbate_name": "titanium tetrachloride", "adsorbate_formula": "Cl4Ti", "surface": "bare Ir(111)", "series": ["Adsorption of compounds of Ti on bare Ir(111), changing the ligands", "Adsorption of the compounds MCl4 on bare Ir(111), changing the central atom M", "Adsorption of TiCl4 on the close-packed faces of bare metals, changing the metal"], "definition": "The energy of the slab with one adsorbate, less those of the relaxed clean slab and the free adsorbate, so that a negative one means binding. It has no zero-point, thermal or spin–orbit term.", "method": "Plane-wave PAW DFT, with a dipole correction and Gaussian smearing of 0.2 eV, extrapolated to none. r²SCAN+rVV10 relaxed the slabs at a cutoff of 570 eV with a shifted 2×2 mesh, and their energies are single points with a shifted 3×3 mesh. rev-vdW-DF2 and vdW-DF2 each relaxed the lowest structure and its references again, with no search of its own (so a looser form may be lower in it) and with the slab scaled to its own lattice, at 510 eV (570 for vdW-DF2). The free adsorbate is in a box, at Γ with 0.01 eV of smearing. The DFT code's cutoffs are the middle of a smooth edge, and its single points have its search for lower electronic states. The slab's runs have no spin, and that with the adsorbate was tested for a magnetic state.", "slab": "The slab was cut from the bulk crystal, with 4 atomic layers. The lowest 2 are held at the bulk's places. Its cell has 64 Ir, and one adsorbate on one side, which is 0.98 per nm².", "search": "The learned potential PET-MAD with D3 and another learned potential proposed poses from 208 starts and 48 further moves. DFT took a few steps in 10 trials, and went on to relax 2. The search was for the whole molecule, and didn't look for its reactions, whose products may lie much lower. Starts were put in contact, so a barrier may lie between the gas and a structure here.", "known_errors": "Against 16 measured energies of NH₃ and small organic molecules on Cu, Ag, Au and Pt, r²SCAN+rVV10 failed our check. It missed them by 0.22 eV on average (31% of their mean), always binding too strongly, and changes between like cases by 0.22 eV (42%). The other methods' errors in the energies were 11% in rev-vdW-DF2, 34% in vdW-DF2 and 55% in RPBE (4 cases). None of those adsorbates had Cl or Ti. Against the RPA on its own structures, on Cu, Ru, Mo and TiN, r²SCAN+rVV10 bound molecules more strongly by 0.42 eV on average (44%, in 38 cases), and atoms and radicals by 0.45 eV (12%, in 17). rev-vdW-DF2 did so by 21% and 13%. In 70 random cases, two searches that were at least as thorough as this one differed by over 0.05 eV in five (by up to 1.2 eV, or about 50%), and in a sixth only one of them found a minimum with the molecule whole. So a lower structure is missed in a few per cent or more. In 25 cases, 1.3 to 2 times the area moved the energy by 0.02 eV on average (1%), and 0.19 at most. On ten metallic faces two more held layers moved CO's and O's energies by 0.06 eV on average (2%), and by 0.13 at most. ", "adsorption_energy_eV": {"r²SCAN+rVV10": -2.36, "rev-vdW-DF2": -1.91}, "log10_of_the_desorption_rate_per_s": {"about": "Only an estimate, which takes the binding energy for the barrier. Its prefactor of 1e16 per second is assumed, and could be off by two or three powers of ten. Each 0.1 eV of error in the energy is about another, and r²SCAN+rVV10 mostly binds too strongly, so the true rate is probably higher, and may lie outside the range. A reaction may come first.", "150 °C": {"r²SCAN+rVV10": -12, "range_over_the_functionals": [-12, 5]}, "300 °C": {"r²SCAN+rVV10": -5, "range_over_the_functionals": [-5, 8]}}, "in_r²SCAN+rVV10": {"geometry": {"about": "A bond here is a distance within 0.4 Å of the sum of two covalent radii, or 0.3 Å with H.", "binding": "Its Ti is bonded to 2 Ir of the surface; 3 of its Cl are each bonded to 1 Ir of the surface.", "bonds_to_the_surface": {"adsorbate Ti (which had bonds to 4 Cl) to surface Ir": {"ang": [2.37, 2.96], "bond_index_ICOBI": [1.02, 0.16]}, "adsorbate Cl (which had bonds to 1 Ti) to surface Ir": {"ang": [2.41, 2.41, 2.41], "bond_index_ICOBI": [0.35, 0.35, 0.34]}}, "height_of_its_lowest_Ti_over_the_outermost_Ir_ang": 2.28, "its_most_changed_bonds_free_and_adsorbed_ang": {"Ti–Cl": [[2.172, 2.434], [2.172, 2.431], [2.172, 2.401], [2.172, 2.213]]}, "largest_move_in_the_slab_but_for_H_ang": {"Ir": 0.11}, "shortest_distance_to_its_periodic_images_ang": 6.91}, "parts_of_the_energy_eV": {"straining_the_slab": 0.27, "straining_the_adsorbate": 3.01, "joining_the_two_in_those_shapes": -5.64}, "rVV10's_term_within_the_whole_eV": -0.8, "bader_charges_e": {"net_on_the_adsorbate's_atoms": -0.19, "at_its_closest_bonds_before_and_after": {"adsorbate Ti (which had bonds to 4 Cl)": [2.03, 1.84], "adsorbate Cl (which had bonds to 1 Ti)": [-0.51, -0.49], "surface Ir": [-0.07, -0.38]}}, "dipole_of_the_free_adsorbate_debye": 0.0, "work_function_clean_and_covered_eV": [5.63, 5.69], "d_band_centre_of_the_clean_site_from_the_fermi_level_eV": {"Ir": -2.32}, "vibrations": {"about": "Harmonic and unscaled. The slab is fixed but for atoms bonded to the adsorbate (unless 6.5 or more times as heavy as their partner), so some modes are partly the slab's. The zero-point change is with all of it fixed. The adsorbed list has only modes with over 12% of their kinetic energy on the adsorbate. Modes against the surface are rough, and those under 100 cm⁻¹ aren't listed.", "free_per_cm": [505, 502, 502, 384, 133, 133, 133, 113, 113], "adsorbed_per_cm": [436, 307, 292, 261, 250, 237, 233, 196, 174, 148, 132, 117, 110, 107, 104], "change_of_zero_point_energy_on_adsorption_eV": 0.02}, "structure": {"about": "In Å, from the slab's nearest atom, with z along the outward normal.", "cell_ang": [[10.844, 0.0, 0.0], [-5.422, 9.391, 0.0], [0.0, 0.0, 28.0]], "adsorbate": ["Ti 0.44 0.73 2.22", "Cl 2.67 -0.22 2.40", "Cl -1.51 2.18 2.40", "Cl -0.40 -0.71 3.68", "Cl 1.63 2.80 2.39"], "nearest_atoms_of_the_slab": ["Ir 0.00 0.00 0.00", "Ir -1.36 2.41 0.00", "Ir 2.78 0.02 0.01", "Ir 1.42 2.45 0.02", "Ir 2.76 4.77 -0.09", "Ir -2.70 0.02 -0.09", "Ir 1.37 -2.33 -0.09", "Ir 4.13 2.41 -0.09", "Ir 0.03 4.79 -0.09", "Ir 4.12 -2.32 -0.09", "Ir -4.06 2.40 -0.08", "Ir 5.47 0.04 -0.08", "Ir -2.69 4.76 -0.08"]}}, "as_the_other_functionals_relaxed_it": {"rev-vdW-DF2": {"lattice_longer_by_percent": 0.6, "bond_from_its_Ti_to_Ir_ang": 2.39}, "vdW-DF2": {"lattice_longer_by_percent": 4.0, "bond_from_its_Ti_to_Ir_ang": 2.42}}, "orbital_levels_from_the_vacuum_eV": {"about": "An empty level within 1.2 eV of the vacuum is left out.", "r²SCAN+rVV10": {"free_adsorbate": {"highest_filled": -8.6, "lowest_empty": -4.53}}}, "runs_below": "They are those on the slab with its adsorbate, and any that ran out of memory. The references' had like inputs, and are left out with their warnings. The first steps were stopped after six on purpose, which the DFT code can call a failure.", "run_times": ["relaxations with a learned potential, and not DFT (69 atoms): 6 s on one shared H100.", "search for poses with the learned potential PET-MAD-S 1.6.0 and D3 (69 atoms): 917 s on 16 vCPUs (AMD EPYC).", "r²SCAN+rVV10 first steps from several poses in the DFT code, 3 runs (69 atoms): 349 to 812 s each on 8 vCPUs (AMD EPYC).", "r²SCAN+rVV10 relaxation, 2 runs (69 atoms): 259 to 442 s each on 8 vCPUs (AMD EPYC).", "r²SCAN+rVV10 forces at displaced structures, for vibrations, in the DFT code (69 atoms): 4,852 s on 8 vCPUs (AMD EPYC).", "r²SCAN+rVV10 single point (69 atoms): 1,304 s on 16 vCPUs (AMD EPYC).", "rev-vdW-DF2 relaxation (69 atoms): 139 s on 8 vCPUs (Intel Xeon).", "rev-vdW-DF2 single point (69 atoms): 162 s on 8 vCPUs (AMD EPYC).", "vdW-DF2 relaxation (69 atoms): 246 s on 8 vCPUs (AMD EPYC).", "vdW-DF2 single point (69 atoms): 198 s on 8 vCPUs (AMD EPYC)."]}